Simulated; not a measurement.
{"formula": "SrCa2Ag2Ge2", "space_group": "R-3m", "property": "orbital make-up of the electronic states", "method": {"name": "r²SCAN, with Löwdin's projections of the states", "program": "our DFT code", "known_error": "In our tests on 61 crystals, our DFT code and VASP agreed within 0.05 eV on a centre and 1 point on a share nine times in ten, but another choice of orbitals often changes a share by 10 to 60% of itself, and typically moves a centre by 0.1 eV, or by 0.3 for an early metal's d and 0.7 for a metal's p."}, "notes": ["Our DFT code projects the states on free atoms' orbitals, made orthogonal by Löwdin's method, and our own script averages over energy, so counts and shares are approximate.", "A shell's centre is the mean energy of the middle 80% of its filled states, over all its element's atoms, and its marks are the means around their 10% and 90% points. Its count includes its share of the bonds, so a formally empty shell has one too.", "Energies are from the Fermi level, and states are counted down to −12 eV, or −17 for Ge 4s and Ge 4p. A shell may have gaps between its marks, so its centre is a mean and needn't be a level. Weight in a distant band can pull a mark far out, and the centre too.", "Densities of states are of both spins, and are converged to about 5%, except beside narrow peaks and in dips. Those at the Fermi level are averaged over about 0.1 eV, so beside a steep edge they take in its tail.", "The rest of the states lies in shells that aren't named, such as most elements' outer s, or in no orbital, as between the atoms. Most metals' empty p shells aren't projected on, so their neighbours' counts and shares take in part of that weight.", "The empty d shells of Sr and Ca are projected on for the shares, and not for the counts.", "The d shells of Sr and Ca are wide enough to take in part of the neighbours' states, so their weight at the Fermi level can be too high."], "structure": {"cell": {"a": 4.696, "c": 27.908}, "sites": [["Sr", "3a", 0, 0, 0], ["Ca", "6c", 0, 0, 0.1279], ["Ag", "6c", 0, 0, 0.4091], ["Ge", "6c", 0, 0, 0.2503]], "relaxed_in": "r²SCAN", "starting_structure": "a calculated one from the Alexandria database"}, "values": {"filled_shells": {"Ag 4d": {"electrons_per_atom": 9.8, "centre_eV": -5.08, "lower_mark_eV": -5.4, "upper_mark_eV": -4.5}, "Ge 4s": {"electrons_per_atom": 1.7, "centre_eV": -8.34, "lower_mark_eV": -8.9, "upper_mark_eV": -4.3}, "Ge 4p": {"electrons_per_atom": 4.1, "centre_eV": -1.85, "lower_mark_eV": -4.6, "upper_mark_eV": -0.8}}, "states_at_the_fermi_level_per_eV_per_atom": 0.12, "mean_states_per_eV_per_atom_in_ranges_from_the_fermi_level": {"−1.5 to 0 eV": 0.53, "−0.3 to 0 eV": 0.12, "0 to 0.3 eV": 0.2, "0 to 1.5 eV": 0.29}, "shares_at_the_fermi_level_percent": {"Ca 3d": 39, "Ge 4p": 24, "Sr 4d": 14, "Ag 4d": 4, "the rest": 18}, "states_at_the_fermi_level_per_eV_per_atom_of_its_element": {"Sr 4d": 0.12, "Ca 3d": 0.17, "Ag 4d": 0.02, "Ge 4s": 0.001, "Ge 4p": 0.1}}, "ground_state": {"method": "r²SCAN", "program": "our DFT code", "energy_above_hull_meV_per_atom": 33, "magnetic_order": "none"}, "notes_on_the_results": {"notes": ["Within 1.5 eV of the Fermi level the density of states, per eV and atom and averaged over about 0.1 eV, is highest (1.31) at −0.95 eV. It stays above half of that from −1.38 to −0.83 eV. Within 1.5 eV of the Fermi level it is lowest (0.100) at −0.10 eV."]}, "run_times": {"this_property": ["Our DFT code, r²SCAN single point with density of states, 2 runs (7 atoms, 9×9×9 k-mesh, 16×16×16 k-mesh for the density of states): 24 to 27 s each on 16 vCPUs (AMD EPYC).", "Of these, the runs added for the analysis of the shells (methods run: r²SCAN) used 6.4 vCPU-minutes.", "Of these, the runs added for the analysis of the Fermi level (methods run: r²SCAN) used 7.2 vCPU-minutes.", "A calculation may also rest on runs that weren't added for it."]}}